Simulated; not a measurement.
{"formula": "C11H12N2O", "space_group": "P2_1", "property": "orbital make-up of the electronic states", "method": {"name": "r²SCAN+rVV10, with Löwdin's projections of the states", "program": "our DFT code", "known_error": "In our tests on 61 crystals, our DFT code and VASP agreed within 0.05 eV on a centre and 1 point on a share nine times in ten, but another choice of orbitals often changes a share by 10 to 60% of itself, and typically moves a centre by 0.1 eV, or by 0.3 for an early metal's d and 0.7 for a metal's p."}, "notes": ["Our DFT code projects the states on free atoms' orbitals, made orthogonal by Löwdin's method, and our own script averages over energy, so counts and shares are approximate.", "A shell's centre is the mean energy of the middle 80% of its filled states, over all its element's atoms, and its marks are the means around their 10% and 90% points. Its count includes its share of the bonds, so a formally empty shell has one too.", "Energies are from the valence-band top, and states are counted down to −12 eV. A shell may have gaps between its marks, so its centre is a mean and needn't be a level. Weight in a distant band can pull a mark far out, and the centre too.", "The shares of the highest filled and the lowest empty state are means over any states that are degenerate with them. Those within 0.3 eV can differ, since a flatter band nearby can outweigh that state.", "The rest of the states lies in shells that aren't named, such as most elements' outer s, or in no orbital, as between the atoms.", "The remaining notes are on the crystal's structure and ground state.", "In a crystal of molecules, the gap in r²SCAN+rVV10 was typically 35 to 45% narrower than by G₀W₀ in our tests."], "caution": "Some of these results are doubtful; see the notes after them.", "structure": {"cell": {"a": 6.262, "b": 7.551, "c": 9.883, "beta": 103.42}, "sites": [["C", "2a", 0.0452, 0, 0.3861], ["C", "2a", 0.042, 0.9076, 0.9304], ["C", "2a", 0.0455, 0.9695, 0.7983], ["C", "2a", 0.1567, 0.4553, 0.7211], ["C", "2a", 0.2456, 0.0541, 0.339], ["C", "2a", 0.2264, 0.8278, 0.0139], ["C", "2a", 0.2365, 0.9519, 0.75], ["C", "2a", 0.3816, 0.1802, 0.444], ["C", "2a", 0.4087, 0.1136, 0.5899], ["C", "2a", 0.4169, 0.812, 0.9651], ["C", "2a", 0.423, 0.874, 0.8338], ["H", "2a", 0.0982, 0.5313, 0.267], ["H", "2a", 0.1064, 0.4236, 0.0319], ["H", "2a", 0.1239, 0.339, 0.7796], ["H", "2a", 0.1998, 0.1125, 0.2353], ["H", "2a", 0.2018, 0.5633, 0.7958], ["H", "2a", 0.2238, 0.7767, 0.1158], ["H", "2a", 0.2943, 0.4254, 0.675], ["H", "2a", 0.2987, 0.3092, 0.4392], ["H", "2a", 0.3372, 0.9324, 0.3299], ["H", "2a", 0.4293, 0.3613, 0.2043], ["H", "2a", 0.44, 0.2473, 0.971], ["H", "2a", 0.4544, 0.7017, 0.5729], ["O", "2a", 0.432, 0.652, 0.3164], ["N", "2a", 0.0415, 0.9821, 0.5145], ["N", "2a", 0.239, 0.0122, 0.6137]], "relaxed_in": "r²SCAN+rVV10", "starting_structure": "a measured one from the Crystallography Open Database"}, "values": {"filled_shells": {"C 2p": {"electrons_per_atom": 2.8, "centre_eV": -4.93, "lower_mark_eV": -9.1, "upper_mark_eV": -1.3}, "H 1s": {"electrons_per_atom": 0.7, "centre_eV": -5.5, "lower_mark_eV": -10.0, "upper_mark_eV": -3.0}, "O 2p": {"electrons_per_atom": 4.6, "centre_eV": -3.35, "lower_mark_eV": -6.8, "upper_mark_eV": -0.6}, "N 2p": {"electrons_per_atom": 3.3, "centre_eV": -4.87, "lower_mark_eV": -10.6, "upper_mark_eV": -0.5}}, "shares_within_0.3_eV_of_the_valence_band_top_percent": {"C 2p": 47, "N 2p": 34, "O 2p": 13, "H 1s": 3, "the rest": 2}, "shares_within_0.3_eV_of_the_conduction_band_bottom_percent": {"C 2p": 64, "O 2p": 11, "N 2p": 10, "H 1s": 8, "the rest": 6}, "shares_of_the_highest_filled_state_percent": {"C 2p": 46, "N 2p": 35, "O 2p": 14, "H 1s": 4, "the rest": 2}, "shares_of_the_lowest_empty_state_percent": {"C 2p": 62, "N 2p": 14, "O 2p": 9, "H 1s": 9, "the rest": 6}}, "ground_state": {"method": "r²SCAN+rVV10", "program": "our DFT code", "energy_above_hull_meV_per_atom": 197, "magnetic_order": "none"}, "notes_on_the_results": {"notes": ["What a shell has below the lowest energy that is counted, as in the 2s bands of N, O and F, is left out, so its count can be short. That limit may run through a band here, so the marks and centres of N 2p may depend on it.", "The remaining notes are on the crystal's structure and ground state.", "Its volume ends 8% smaller than in the measured structure from which it began. The calculation leaves out thermal and zero-point expansion."]}, "run_times": {"this_property": ["Our DFT code, r²SCAN+rVV10 single point with density of states (52 atoms, 48 k-points, 432-point k-mesh for the density of states): 1.8 min on 16 vCPUs (AMD EPYC)."]}}